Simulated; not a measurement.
{"formula": "TiNi2Si3", "space_group": "I4/mmm", "property": "relaxed structure and formation energy", "method": {"name": "r²SCAN", "program": "dft", "known_error": "On alloys and other crystals with few anions or none in our tests, it missed measured formation enthalpies by 0.05 eV per atom and volumes by 1.5% on average. Its competing phases and elements may have used any of our builds. Put on one zero, their energies agreed within 0.13 meV per atom in nine of ten, but about one magnetic run in fifty ended in another state."}, "notes": ["A learned potential took the relaxation's first steps, and DFT finished it. No distortion of lower symmetry was looked for, except any that an order of spins or orbitals brings, so the crystal may be unstable against one.", "The hull is built from a list of measured and predicted phases of these elements, in the same method. Most of those were relaxed by a learned potential and then loosely by DFT, which in a few left the potential's cell as it was.", "In our tests the cohesive energies of 22 transition metals missed by 0.4 eV per atom on average, and a compound carries its elements' errors in proportion.", "The states at the Fermi level are averaged over about 0.1 eV.", "A label such as Ni1 counts that element's sites, in the structure's order.", "The formation energy is relative to ω-Ti (lower in r²SCAN than its usual form), ferromagnetic fcc Ni and diamond Si.", "Our list of phases has no other structure of this formula, so none was compared."], "values": {"formation_energy_eV_per_atom": -0.536, "energy_above_hull_meV_per_atom": 82, "cohesive_energy_eV_per_atom": 5.2, "band_gap_eV": 0.0, "states_at_fermi_level_per_eV_per_atom": 0.4, "unenhanced_sommerfeld_coefficient_mJ_per_K2_per_mol_of_atoms": 0.94, "density_g_per_cm3": 5.2, "volume_Å3_per_atom": 13.29, "magnetic_order": "none", "dimensions_of_bonding": 3, "is_polar": false, "nearest_neighbours_Å": {"Ni–Si": 2.17, "Ti–Si": 2.82}, "neighbours": {"Ti": "8 Si (4 at 2.82 and 4 at 2.94 Å) and 8 Ni (4 at 2.86 and 4 at 2.98 Å)", "Ni1": "4 Si at 2.26 Å, 4 Ni at 2.62 Å and 4 Ti at 2.98 Å [distorted cuboctahedron]", "Ni2": "5 Si (1 at 2.17 and 4 at 2.19 Å) and 4 Ti at 2.86 Å", "Si1": "5 Ni (1 at 2.17 and 4 at 2.26 Å) and 4 Ti at 2.82 Å", "Si2": "2 Ni at 2.19 Å, 5 Si (1 at 2.36 and 4 at 2.62 Å) and 2 Ti at 2.94 Å"}, "shortest_distances_of_other_pairs_Å": {"Ti–Ti": 3.71}, "lowest_mixture_of_other_formulas": [{"formula": "Ti2Ni3Si4", "space_group": "Cmce", "share_of_atoms": 0.75, "formation_energy_eV_per_atom": -0.706, "structure_is_by_analogy": true}, {"formula": "NiSi2", "space_group": "Fm-3m", "share_of_atoms": 0.25, "formation_energy_eV_per_atom": -0.351, "structure_is_from": "the Materials Project"}], "energy_above_that_mixture_meV_per_atom": 82}, "structure": {"cell": {"a": 3.711, "c": 23.155}, "sites": [["Ti", "4e", 0, 0, 0.1494], ["Ni", "4d", 0, 0.5, 0.25], ["Ni", "4e", 0, 0, 0.3992], ["Si", "4e", 0, 0, 0.3055], ["Si", "8g", 0, 0.5, 0.0509]], "relaxed_in": "r²SCAN", "before_relaxation": {"source": "a calculated one from the Alexandria database", "space_group": "I4/mmm", "cell": {"a": 3.734, "c": 23.362}, "sites": [["Ti", "4e", 0, 0, 0.1488], ["Ni", "4d", 0, 0.5, 0.25], ["Ni", "4e", 0, 0, 0.3993], ["Si", "4e", 0, 0, 0.3059], ["Si", "8g", 0, 0.5, 0.0506]]}}, "notes_on_the_results": {"notes": ["No lower state came from starting with parallel or opposed spins. The first, coarse run had moments, which died in the relaxation."]}, "run_times": {"relaxation_and_ground_state": ["The learned potential PET-OMat, first guess at the structure, which DFT may not use (12 atoms): 10 s on 4 vCPUs (Intel Xeon).", "r²SCAN single point, 7 runs (12 atoms): from 9 s to 27 s (both of those: 200 k-points, spin-polarised, light settings) on 4 vCPUs (AMD EPYC), summing to 2.1 min.", "r²SCAN single point, 3 runs (24 atoms, 100 k-points, spin-polarised, light settings): 10 to 18 s each on 16 vCPUs (AMD EPYC), summing to 39 s.", "r²SCAN relaxation, 2 runs (12 atoms, 256 k-points, spin-polarised, 6 steps): 8 to 12 s each on 16 vCPUs (AMD EPYC).", "r²SCAN single point with band energies (12 atoms, 288 k-points, bands at 152 k-points): 9 s on 16 vCPUs (AMD EPYC).", "Together these used 27 vCPU-minutes."]}}